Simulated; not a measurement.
{"formula": "BiVSbO6", "space_group": "C2/c", "property": "surface energy and band edges", "of": {"face": "(0 0 1)", "termination": "half a plane of Bi, with 3 O at 1.40 Å beneath it as cut"}, "method": {"name": "r²SCAN+U (U = 1 eV on V) on a slab", "program": "dft"}, "notes": ["The cut leaves half of one plane on each side, and a face that ends in a whole plane can have very different values.", "The cut breaks 12.8 Bi–O (2.36 to 2.41 Å) bonds per nm², for the two new faces together.", "In the slab, the orbitals that have a U started from the crystal's own filling. The free atoms were slightly shaken. The outer ions' other fillings weren't searched, and one may lie lower.", "The slab is bare and stoichiometric. A learned potential (PET-OMat) chose its cut and starting positions, from which r²SCAN+U relaxed it.", "The values leave out spin–orbit coupling.", "The remaining notes are on the crystal's structure and ground state.", "r²SCAN+U can choose the wrong magnetic order, or give one to a crystal that really has none.", "A U can give moments to a compound with one d electron that really has none, as it does the metal SrVO₃, and VO₂, whose ions really pair.", "With a U, an order of the d orbitals can distort a crystal far more than it really does."], "caution": "Some of these results are doubtful; see the notes after them.", "values": {"surface_energy_J_per_m2": null, "ionisation_energy_eV": null, "electron_affinity_eV": null}, "structure": {"cell": {"a": 5.138, "b": 9.124, "c": 9.908, "beta": 91}, "sites": [["Bi", "4a", 0, 0, 0], ["V", "4e", 0, 0.3384, 0.25], ["Sb", "4e", 0, 0.664, 0.25], ["O", "8f", 0.1268, 0.496, 0.1409], ["O", "8f", 0.1817, 0.1845, 0.1403], ["O", "8f", 0.1931, 0.1852, 0.6437]], "relaxed_in": "r²SCAN+U (U = 1 eV on V)", "starting_structure": "a calculated one from the Alexandria database", "slab": {"atoms": 72, "thickness_A": 19.8, "surface_cell": {"a": 5.14, "b": 9.12, "gamma": 90.0}}}, "ground_state": {"method": "r²SCAN+U", "program": "dft", "energy_above_hull_meV_per_atom": 49, "magnetic_order": "ferromagnetic", "kind_of_order_is_decided_in_this_method": false}, "notes_on_the_results": {"notes": ["The slab, or the cell that it's set against, may not have kept the crystal's state of spins and orbitals. So its figures are unreliable, and none is given as a value.", "The remaining notes are on the crystal's structure and ground state.", "The crystal's relaxation began in space group P-31c with 18 atoms in the primitive cell, and didn't keep that symmetry.", "The magnetic order is undecided, since the lowest states are too close to rank with confidence."], "on_the_method": {"known_error": "None applies, since it gives no value."}}, "run_times": {"this_property": ["The learned potential PET-OMat, first guess at the structure, which DFT may not use (36 atoms): 9 s on 4 vCPUs (AMD EPYC).", "The learned potential PET-OMat, screening and relaxations of candidate slabs, 5 runs: from 10 s (at most 96 atoms) to 12 min (at most 200 atoms, 11 faces) on 16 vCPUs, summing to 20 min.", "r²SCAN+U relaxation in a fixed cell, 7 runs (spin-polarised): from 2.9 min (36 atoms, 72 k-points, 6 steps) to 15 min (108 atoms, 9 k-points, cell with vacuum, 11 steps) on 16 vCPUs (AMD EPYC), summing to 52 min.", "r²SCAN+U relaxation in a fixed cell (180 atoms, 9 k-points, spin-polarised, cell with vacuum, 8 steps): 16 min on 32 vCPUs (AMD EPYC).", "r²SCAN+U single point, 11 runs (spin-polarised): from 33 s (36 atoms, 72 k-points) to 24 min (180 atoms, 9 k-points, cell with vacuum) on 16 vCPUs (AMD EPYC), summing to 51 min.", "r²SCAN+U single point (180 atoms, 36 k-points, spin-polarised, cell with vacuum): 45 min on 32 vCPUs (AMD EPYC).", "r²SCAN+U single point with band energies, 2 runs (spin-polarised): 10 s (18 atoms, 108 k-points, bands at 1 k-point) and 17 min (180 atoms, 9 k-points, bands at 14 k-points, cell with vacuum) on 16 vCPUs (AMD EPYC).", "r²SCAN+U single point with band energies (18 atoms, 32 k-points, bands at 1 k-point, spin-polarised): 13 s on 4 vCPUs (AMD EPYC).", "HSE06 single point with band energies (18 atoms, 32 k-points, bands at 1 k-point, spin-polarised): 67 s on 16 vCPUs (AMD EPYC).", "HSE06 single point (108 atoms, 4 k-points, spin-polarised, cell with vacuum): 4.2 h on 32 vCPUs (Intel Xeon).", "Together these used 204 vCPU-hours.", "These runs were for 4 cuts of its faces together."]}}